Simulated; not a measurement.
{"formula": "Mg2Zn3Sn", "space_group": "P6_3/mmc", "property": "optical response and colour of a metal", "method": {"name": "r²SCAN", "program": "dft", "known_error": "In our tests on 21 metals, its reflectance near 633 nm missed the measured one by 4 percentage points in the median, but by 19 to 28 in copper, TiN and AuAl₂, and in an earlier test by 38 in VN."}, "notes": ["The spectrum is that of independent particles, without local fields or spin–orbit coupling. The free electrons' damping isn't calculated, but taken as 0.1 eV. The transitions between bands are smeared by 0.1 eV, and their lifetimes, which would smooth peaks and dips, are left out.", "A reflectance is a flat surface's at normal incidence, and the colour is that of its mirror reflection in daylight. They and ε are means over polarisations. The film is free-standing and has that mean ε, and the sunlight is AM1.5G. The sphere is far smaller than the wavelength, and a value for a range is a mean over photon energy.", "The lowest plasmon is taken as the first energy at which ε₁ rises through zero with an ε₂ under 2, or under 5 if that zero is sharp. The strongest peak of energy loss can lie far higher. Over 8 eV ε₁ often grazes zero, so the plasmon can be many eV wide, and another zero could have counted. Its energy hasn't been tested against measurement.", "The remaining notes are on the crystal's structure and ground state.", "r²SCAN puts grey tin, the reference for Sn, about 0.1 eV per atom too far below white tin, the metal (against the real difference in Mehl et al., arXiv:2010.07168). So a metal's formation energy can be about 0.1 eV too high for each Sn atom, as our fit to measured intermetallics also finds, with a wide scatter. That changes its energy above the hull only where elemental Sn is a competing phase."], "caution": "The crystal's structure or ground state is in some doubt; see the notes after the results.", "values": {"unscreened_plasma_energy_of_free_electrons_eV": 5.88, "least_unscreened_plasma_energy_over_polarisations_eV": 4.71, "polarisation_of_plasmon_and_onset": "along c", "lowest_plasmon_eV": 12.21, "interband_onset_eV": null, "reflectance_percent": {"450 nm": 72, "550 nm": 68, "633 nm": 71, "650 nm": 72}, "permittivity_at_633_nm": {"ε1": -19, "ε2": 37}, "interband_ε2": {"0.5 eV": 42, "0.75 eV": 48, "1 eV": 31, "1.25 eV": 36, "1.5 eV": 40, "2 eV": 33, "3 eV": 17, "5 eV": 2.6}, "plasmonic_quality_−ε1/ε2_at_633_nm": 0.52, "colour_CIELAB": {"L*": 87, "a*": 2, "b*": -2, "C*": 3}, "sunlight_absorbed_by_an_opaque_piece_percent": 30, "daylight_through_a_10_nm_film_percent": 13, "width_of_hyperbolic_range_eV": 0.0, "absorption_of_a_small_sphere_in_water_um2_per_um3": {"400 to 700 nm": 7.9, "700 to 1350 nm": 3.1}, "mean_interband_ε2_from_800_to_2500_nm": 39}, "structure": {"cell": {"a": 5.006, "c": 10.681}, "sites": [["Mg", "4f", "1/3", "2/3", 0.1017], ["Zn", "6h", 0.8319, 0.6638, 0.25], ["Sn", "2a", 0, 0, 0]], "relaxed_in": "r²SCAN", "starting_structure": "a calculated one from the Alexandria database"}, "ground_state": {"method": "r²SCAN", "program": "dft", "energy_above_hull_meV_per_atom": 82, "magnetic_order": "none"}, "notes_on_the_results": {"notes": ["The free electrons' plasma energy is 5.88 eV (4.7 across c and 7.7 along c). The plasmon is given for light polarised along c, where the crystal conducts best. That polarisation's ε₁ first rises through zero at 1.50 eV, but with an ε₂ of 24 that is too damped to count as a plasmon. The lowest zero that is sharp, or has little loss, is the plasmon at 12.21 eV.", "Up to 8 eV, the mean ε₂ of the transitions between bands has local peaks of 55 at 0.6 eV and 52 at 1.8 eV. For light polarised along c, the ε₂ of the transitions between bands is already over 1 at 0.3 eV, the lowest energy that is looked at, so no onset is given. A clear window, in which it stays under 1 just above the plasmon, is looked for only where the plasmon lies under 5 eV.", "At 633 nm, by axis, ε is −11 + 31i across c and −35 + 48i along c. Depending on the polarisation, it reflects 67% across c and 79% along c, a contrast of 12 points.", "Between 0.5 and 5 eV, a small sphere of it in water absorbs with its most prominent peak at 1.48 eV, where its cross-section for each volume is 4.3 μm² per μm³ and ε is −2.5 + 23i for the polarisation that absorbs most. By 5 eV that cross-section has risen further, to 77. The sphere's plasmon needs ε₁ near −3.5 and a small ε₂.", "From 0.85 eV to 1.50 eV, ε₁ is negative for one polarisation and positive for another, and that is the widest of several such stretches. But to count as hyperbolic it has to be larger in size than ε₂ in both, and no such range is 0.05 eV wide. Within that stretch it comes nearest at 1.00 eV, where ε is 16 + 37i across c and −57 + 29i along c.", "The remaining notes are on the crystal's structure and ground state.", "The crystal's relaxation moved far from the starting structure."]}, "run_times": {"this_property": ["r²SCAN single point with independent-particle optics (12 atoms, 324 k-points, 140 bands, k·p interpolation between the k-points): 1.8 min on 4 vCPUs (Intel Xeon)."]}}